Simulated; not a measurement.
{"formula": "BaMg5As4", "space_group": "P-3m1", "property": "band gap under pressure", "method": {"name": "r²SCAN, from cells of slightly less and more volume with the shape and atoms relaxed, at 0 K", "program": "dft", "known_error": "In our tests of r²SCAN on nine mostly stiff crystals without moments, the gap's dE/d ln V was on average 1.0 eV from the measured one and its dE/dP 7 meV per GPa, though a soft crystal's error per GPa can be many times that."}, "notes": ["The remaining notes are on the crystal's structure and ground state.", "The gap in r²SCAN is typically 20 to 30% too narrow, by our tests."], "structure": {"cell": {"a": 4.373, "c": 14.499}, "sites": [["Ba", "1a", 0, 0, 0], ["Mg", "1b", 0, 0, 0.5], ["Mg", "2d", "1/3", "2/3", 0.2051], ["Mg", "2d", "1/3", "2/3", 0.6627], ["As", "2d", "1/3", "2/3", 0.3931], ["As", "2d", "1/3", "2/3", 0.8507]], "relaxed_in": "r²SCAN", "starting_structure": "a calculated one, made by putting other elements into a structure from the Materials Project or the Crystallography Open Database and relaxing it with the learned potential PET-OMat"}, "values": {"gap_slope_with_pressure_meV_per_GPa": -27.5, "gap_slope_with_log_volume_eV": 1.47, "least_direct_gap_slope_with_log_volume_eV": -3.43, "hydrostatic_bulk_modulus_GPa": 53.7}, "ground_state": {"method": "r²SCAN", "program": "dft", "energy_above_hull_meV_per_atom": 27, "band_gap_eV": 1.16, "magnetic_order": "none"}, "notes_on_the_results": {"notes": ["With 2% less and more volume (steps of 0.02 in ln V), and the shape and atoms relaxed, the pressure changes by +1.12 and −1.03 GPa, which is a bulk modulus of 53.7 GPa. Each 1% of volume changes a by 0.32% and c by 0.36%.", "The r²SCAN gap changes by −33 meV when squeezed and by +26 meV when stretched, so dE/d ln V is 1.47 eV and dE/dP is −27.5 meV per GPa.", "The least direct gap changes by +66 meV when squeezed and by −71 meV when stretched, so its dE/d ln V is −3.43 eV and its dE/dP is 64.0 meV per GPa."]}, "run_times": {"this_property": ["r²SCAN relaxation in a fixed cell, 5 runs (10 atoms, 225 k-points): from 6 s (1 step) to 17 s (4 steps) on 16 vCPUs (AMD EPYC), summing to 48 s.", "r²SCAN single point with band energies, 3 runs (10 atoms, bands at 27 k-points): from 8 s to 12 s (both of those: 54 k-points) on 4 vCPUs (AMD EPYC), summing to 31 s.", "Together these used 15 vCPU-minutes."]}}